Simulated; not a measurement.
{"material": "amorphous Si₀.₆Al₀.₄N₁.₂ on GaN", "family": "amorphous insulators on GaN and silicon carbide", "design": {"channel": "GaN", "host": "Si", "guest": "Al", "share": 0.4, "nitrogen": 1}, "what": "one cell of amorphous Si₀.₆Al₀.₄N₁.₂", "formula": "Al24N72Si36", "method": "Quenched from the melt with the learned potential PET-MAD, which also gave the vibrations, and relaxed with its cell in r²SCAN (our DFT code). The gap with vibrations is from one snapshot, so its difference from the gap at rest is noisy. A gap is at Γ. It passes over one filled level for every 20 anions, and up to as many empty ones that are spread over fewer than ten atoms. The optical permittivity is from r²SCAN in VASP.", "check_against_measurements": {"summary": "Barriers for holes were compared with 18 photoemission values from three groups, mostly of simple oxides on GaN. A change of insulator within one group's values was 0.63 eV off, against 1.03 eV for predicting no change, but among the metal oxides alone it was hardly better than predicting no change. Barriers for electrons failed the same check (1.6 eV off, no better than no change), and oxynitrides, the interface's own dipole and the other properties are unchecked.", "properties": {"barrier for holes": {"bar": "missed, with an error in a change of 0.63 eV, where 0.5 was allowed and predicting no change gives 1.03", "least_change_taken_as_resolved": "0.65 eV"}}, "failed": {"barrier for electrons": "an error in a change of 1.63 eV, against a bar of 0.50 and 1.60 for predicting no change"}}, "known_limit": "Against 12 measured cases on GaN and SiC, ten of this method's conduction edges were within about 0.8 eV, as often high as low. MgO's was about 3 eV too low, and that of an oxide of Al and Ti 1.5 eV too high. So a change in the barrier for electrons between insulators was no better than predicting none.", "caveats": ["By our own rule, a cell is partly crystallised if its cations' strongest Bragg peak is over half a perfect crystal's. Glassy ones have 0.15 to 0.4 of it, and some lie between.", "The hybrid's gaps of these glasses can miss those of real films by about 2 eV either way. Silica's is 9.9 eV against a measured 8.9 (Afanas'ev and Stesmans, 2000), and MgO's barriers on GaN are 2.3 eV for holes and 0.1 for electrons, against a measured 1.2 and 2.8 (Supardan and colleagues, 2019)."], "quench_ps": 13.8, "partly_crystallised": false, "density_g_cm3": 2.69, "optical_permittivity_zz": 3.83, "gap_ev": {"r2scan": 2.954, "hse06": 3.804, "dielectric_dependent_pbe0": 4.636, "dielectric_dependent_pbe0_with_vibrations": 4.533}, "cations": {"Al": {"anions_around": 3.75, "median_bond_angstrom": 1.868}, "Si": {"anions_around": 3.917, "median_bond_angstrom": 1.733}}, "largest_force_left_ev_angstrom": 0.058, "structure_from_learned_potential": {"lattice_angstrom": [[11.793, 0.0, 0.0], [0.0, 11.793, 0.0], [0.0, 0.0, 11.793]], "sites_fractional": [["N", 0.4863, 0.5715, 0.6738], ["Al", 0.7234, 0.8921, 0.2359], ["Al", 0.3335, 0.0441, 0.4779], ["Si", 0.9546, 0.9731, 0.1352], ["N", 0.7053, 0.4643, 0.8539], ["N", 0.2632, 0.38, 0.1704], ["N", 0.8694, 0.2892, 0.172], ["N", 0.235, 0.6937, 0.2849], ["Al", 0.9772, 0.3376, 0.9224], ["N", 0.8224, 0.0181, 0.1936], ["Si", 0.1592, 0.3944, 0.2739], ["N", 0.7486, 0.6305, 0.9959], ["N", 0.6736, 0.6267, 0.363], ["Si", 0.2347, 0.8244, 0.8346], ["N", 0.594, 0.9897, 0.8869], ["N", 0.9751, 0.3053, 0.5456], ["Si", 0.696, 0.7532, 0.4376], ["Si", 0.4223, 0.413, 0.4017], ["Al", 0.9088, 0.924, 0.8623], ["N", 0.9137, 0.2735, 0.7841], ["N", 0.0429, 0.6682, 0.5832], ["N", 0.0778, 0.5021, 0.2207], ["Si", 0.9739, 0.5441, 0.8633], ["N", 0.058, 0.2689, 0.0286], ["N", 0.9108, 0.5156, 0.7326], ["Al", 0.3379, 0.6541, 0.3976], ["N", 0.8911, 0.5257, 0.4494], ["N", 0.8288, 0.7535, 0.502], ["Al", 0.0176, 0.7273, 0.7291], ["Si", 0.1539, 0.1396, 0.2501], ["Al", 0.913, 0.0561, 0.3222], ["Si", 0.5741, 0.6829, 0.6621], ["N", 0.8059, 0.7707, 0.2031], ["Si", 0.4983, 0.8712, 0.846], ["Si", 0.7673, 0.5153, 0.7269], ["N", 0.9297, 0.8632, 0.7148], ["Al", 0.7293, 0.6491, 0.1473], ["Si", 0.4433, 0.517, 0.8054], ["N", 0.6894, 0.4032, 0.08], ["Al", 0.1946, 0.332, 0.0375], ["N", 0.9943, 0.9029, 0.2611], ["N", 0.3694, 0.4175, 0.5331], ["Si", 0.6026, 0.9199, 0.0115], ["Al", 0.796, 0.8361, 0.6312], ["Si", 0.9204, 0.1269, 0.7523], ["N", 0.1676, 0.8182, 0.9597], ["N", 0.1636, 0.414, 0.418], ["Si", 0.6277, 0.3584, 0.7878], ["N", 0.3175, 0.9043, 0.1681], ["Al", 0.705, 0.0832, 0.5436], ["N", 0.9552, 0.8939, 0.009], ["N", 0.0233, 0.6958, 0.1304], ["N", 0.8246, 0.5314, 0.2117], ["Si", 0.7782, 0.3901, 0.1933], ["N", 0.6764, 0.2194, 0.7898], ["Al", 0.5014, 0.8981, 0.3835], ["Si", 0.715, 0.242, 0.3625], ["Al", 0.4157, 0.3143, 0.9355], ["Si", 0.7052, 0.0905, 0.1436], ["Si", 0.9403, 0.7688, 0.2417], ["N", 0.6914, 0.1555, 0.0169], ["Si", 0.9246, 0.1761, 0.5076], ["N", 0.5896, 0.7508, 0.5373], ["N", 0.623, 0.9646, 0.1383], ["N", 0.6573, 0.8771, 0.3701], ["N", 0.087, 0.2666, 0.2692], ["N", 0.835, 0.1686, 0.3942], ["N", 0.1737, 0.7742, 0.7231], ["N", 0.7237, 0.385, 0.3333], ["Al", 0.6109, 0.2718, 0.0906], ["Si", 0.2115, 0.4058, 0.7973], ["N", 0.6447, 0.1899, 0.2353], ["N", 0.3575, 0.8853, 0.8777], ["Si", 0.7843, 0.2697, 0.7002], ["N", 0.9879, 0.0412, 0.4717], ["Al", 0.6484, 0.6432, 0.8828], ["N", 0.1423, 0.872, 0.5217], ["N", 0.5252, 0.8093, 0.7245], ["N", 0.4971, 0.5954, 0.9134], ["N", 0.0497, 0.0778, 0.711], ["N", 0.995, 0.6846, 0.8828], ["N", 0.4586, 0.2767, 0.0753], ["N", 0.0058, 0.6946, 0.3469], ["N", 0.4451, 0.7571, 0.3219], ["N", 0.7024, 0.6519, 0.7283], ["Si", 0.995, 0.2396, 0.154], ["N", 0.4335, 0.0373, 0.3329], ["Si", 0.3534, 0.5421, 0.615], ["N", 0.6845, 0.9488, 0.6149], ["Si", 0.3223, 0.0244, 0.2426], ["Al", 0.5201, 0.1656, 0.3455], ["Si", 0.4897, 0.6716, 0.0378], ["N", 0.8339, 0.0558, 0.8461], ["N", 0.3037, 0.5094, 0.7528], ["N", 0.9096, 0.4723, 0.9816], ["Al", 0.1611, 0.1741, 0.6592], ["N", 0.5722, 0.6413, 0.1547], ["N", 0.2629, 0.1642, 0.5476], ["N", 0.8311, 0.1499, 0.6252], ["N", 0.4267, 0.2936, 0.3225], ["N", 0.2881, 0.6533, 0.5435], ["Si", 0.7779, 0.5199, 0.3577], ["Al", 0.2406, 0.325, 0.5297], ["Al", 0.0952, 0.9354, 0.3891], ["N", 0.2059, 0.0329, 0.3384], ["Si", 0.038, 0.7664, 0.9978], ["N", 0.3619, 0.7119, 0.0822], ["Al", 0.0343, 0.955, 0.6067], ["Al", 0.9579, 0.5345, 0.1272], ["Al", 0.3048, 0.8474, 0.0263], ["N", 0.7133, 0.3904, 0.6617], ["N", 0.2707, 0.3333, 0.9072], ["N", 0.6219, 0.1847, 0.4616], ["Si", 0.3649, 0.2791, 0.1866], ["Al", 0.0054, 0.3787, 0.6911], ["Si", 0.3405, 0.7661, 0.2143], ["N", 0.4915, 0.3761, 0.8186], ["Si", 0.1732, 0.74, 0.5787], ["N", 0.1636, 0.3312, 0.6785], ["Si", 0.5532, 0.8838, 0.5999], ["Si", 0.758, 0.4873, 0.9857], ["Si", 0.697, 0.1062, 0.8822], ["N", 0.4437, 0.5418, 0.3521], ["Al", 0.0076, 0.416, 0.4435], ["Si", 0.5387, 0.6356, 0.2942], ["N", 0.5574, 0.7939, 0.9654], ["N", 0.0259, 0.0946, 0.1803], ["Si", 0.1067, 0.6409, 0.253], ["Si", 0.9437, 0.6621, 0.477], ["N", 0.2841, 0.1517, 0.1785], ["N", 0.4462, 0.9438, 0.5288], ["N", 0.0786, 0.4432, 0.8464]]}, "structure_after_r2scan": {"lattice_angstrom": [[11.903, 0.06, 0.019], [0.06, 11.782, -0.189], [0.019, -0.189, 11.743]], "sites_fractional": [["N", 0.4814, 0.5734, 0.6701], ["Al", 0.7257, 0.8936, 0.2378], ["Al", 0.3461, 0.0497, 0.4846], ["Si", 0.9558, 0.9721, 0.1342], ["N", 0.7029, 0.461, 0.8547], ["N", 0.2661, 0.3792, 0.1775], ["N", 0.8729, 0.286, 0.1592], ["N", 0.2347, 0.6943, 0.2851], ["Al", 0.9792, 0.339, 0.926], ["N", 0.8247, 0.0184, 0.1937], ["Si", 0.1569, 0.3936, 0.2766], ["N", 0.7424, 0.6276, 0.9973], ["N", 0.6732, 0.6259, 0.3605], ["Si", 0.232, 0.8235, 0.8353], ["N", 0.5923, 0.9881, 0.8885], ["N", 0.9717, 0.3073, 0.5519], ["Si", 0.696, 0.7538, 0.4362], ["Si", 0.4226, 0.4134, 0.3992], ["Al", 0.9081, 0.923, 0.8627], ["N", 0.9136, 0.2717, 0.7889], ["N", 0.0411, 0.6676, 0.5808], ["N", 0.0817, 0.501, 0.2143], ["Si", 0.9693, 0.5446, 0.8627], ["N", 0.0663, 0.2731, 0.0267], ["N", 0.9071, 0.5106, 0.7331], ["Al", 0.3374, 0.6548, 0.3967], ["N", 0.8892, 0.5282, 0.4482], ["N", 0.8286, 0.7576, 0.4988], ["Al", 0.0162, 0.7286, 0.7272], ["Si", 0.1554, 0.1371, 0.2429], ["Al", 0.9159, 0.0566, 0.3224], ["Si", 0.5741, 0.6807, 0.6615], ["N", 0.8074, 0.7701, 0.2048], ["Si", 0.4956, 0.8684, 0.8507], ["Si", 0.7653, 0.5093, 0.7256], ["N", 0.9302, 0.8649, 0.713], ["Al", 0.7279, 0.6492, 0.1499], ["Si", 0.4404, 0.518, 0.8004], ["N", 0.6905, 0.399, 0.0794], ["Al", 0.1952, 0.3475, 0.0409], ["N", 0.9943, 0.9044, 0.2607], ["N", 0.3644, 0.4192, 0.5287], ["Si", 0.5991, 0.9229, 0.0149], ["Al", 0.8012, 0.8492, 0.6248], ["Si", 0.9214, 0.125, 0.7535], ["N", 0.1687, 0.8126, 0.9617], ["N", 0.1558, 0.4134, 0.4218], ["Si", 0.6248, 0.3547, 0.786], ["N", 0.3231, 0.9018, 0.1699], ["Al", 0.6959, 0.0874, 0.5562], ["N", 0.9564, 0.8922, 0.0072], ["N", 0.0244, 0.6947, 0.1282], ["N", 0.8252, 0.5292, 0.2102], ["Si", 0.782, 0.3862, 0.1901], ["N", 0.6761, 0.2161, 0.7898], ["Al", 0.5023, 0.8981, 0.386], ["Si", 0.719, 0.2424, 0.3632], ["Al", 0.4165, 0.3233, 0.936], ["Si", 0.708, 0.0899, 0.1439], ["Si", 0.9411, 0.7696, 0.2409], ["N", 0.6913, 0.152, 0.018], ["Si", 0.9232, 0.1783, 0.5078], ["N", 0.5931, 0.7504, 0.5389], ["N", 0.6262, 0.9665, 0.1426], ["N", 0.6554, 0.8758, 0.3702], ["N", 0.0896, 0.265, 0.2641], ["N", 0.8439, 0.1785, 0.3883], ["N", 0.1689, 0.7785, 0.7214], ["N", 0.7282, 0.3841, 0.3311], ["Al", 0.6098, 0.2704, 0.0915], ["Si", 0.2103, 0.4117, 0.7988], ["N", 0.6462, 0.1905, 0.2363], ["N", 0.3544, 0.8815, 0.8785], ["Si", 0.7865, 0.2674, 0.7049], ["N", 0.9882, 0.0429, 0.4716], ["Al", 0.647, 0.626, 0.8803], ["N", 0.1397, 0.8705, 0.5174], ["N", 0.5257, 0.8082, 0.7264], ["N", 0.4958, 0.5943, 0.9117], ["N", 0.0513, 0.0787, 0.7112], ["N", 0.9924, 0.6855, 0.8791], ["N", 0.4592, 0.2768, 0.0725], ["N", 0.0049, 0.6939, 0.3441], ["N", 0.4427, 0.7566, 0.3248], ["N", 0.697, 0.6412, 0.7278], ["Si", 1.0, 0.2384, 0.1485], ["N", 0.4338, 0.0381, 0.3384], ["Si", 0.3493, 0.5452, 0.6128], ["N", 0.683, 0.9523, 0.6215], ["Si", 0.3233, 0.0241, 0.2461], ["Al", 0.5239, 0.1657, 0.3455], ["Si", 0.4892, 0.6724, 0.0383], ["N", 0.834, 0.0547, 0.8451], ["N", 0.3011, 0.5131, 0.7507], ["N", 0.9075, 0.4741, 0.9814], ["Al", 0.1603, 0.1747, 0.6585], ["N", 0.5715, 0.6427, 0.1552], ["N", 0.2651, 0.1663, 0.5489], ["N", 0.8316, 0.1479, 0.6249], ["N", 0.4311, 0.2921, 0.3204], ["N", 0.2851, 0.655, 0.5419], ["Si", 0.7784, 0.5198, 0.3553], ["Al", 0.2384, 0.3263, 0.5304], ["Al", 0.0969, 0.9385, 0.3876], ["N", 0.2028, 0.0333, 0.3322], ["Si", 0.0384, 0.765, 0.9964], ["N", 0.3596, 0.7051, 0.0827], ["Al", 0.0354, 0.9557, 0.605], ["Al", 0.9586, 0.5337, 0.1278], ["Al", 0.3061, 0.8413, 0.0273], ["N", 0.7125, 0.383, 0.6616], ["N", 0.2732, 0.35, 0.9114], ["N", 0.6271, 0.184, 0.4611], ["Si", 0.3662, 0.2761, 0.1853], ["Al", 0.0047, 0.3765, 0.6972], ["Si", 0.3401, 0.7644, 0.2154], ["N", 0.4891, 0.3762, 0.8131], ["Si", 0.1694, 0.7412, 0.576], ["N", 0.1623, 0.3317, 0.6806], ["Si", 0.5558, 0.8829, 0.6052], ["Si", 0.7572, 0.4843, 0.9874], ["Si", 0.6965, 0.1029, 0.8816], ["N", 0.4453, 0.5418, 0.3528], ["Al", 0.0036, 0.4188, 0.4541], ["Si", 0.5378, 0.635, 0.2945], ["N", 0.5486, 0.7977, 0.9722], ["N", 0.0293, 0.093, 0.1709], ["Si", 0.1082, 0.6408, 0.2503], ["Si", 0.9428, 0.6645, 0.4741], ["N", 0.289, 0.1486, 0.1792], ["N", 0.4524, 0.9476, 0.5346], ["N", 0.0764, 0.446, 0.8487]]}, "run_times": ["r²SCAN and HSE06 on the channel's crystal in our DFT code (4 atoms): 11 s on 16 vCPUs (Intel Xeon).", "melt, quench and vibrations of the glass with PET-MAD, 6 runs (132 atoms): 2,128 to 2,859 s each on 4 vCPUs (AMD EPYC).", "r²SCAN relaxation of the glass in our DFT code, 6 runs (132 atoms): 145 to 733 s each on 16 vCPUs (AMD EPYC, Intel Xeon).", "levels of the glass in our DFT code, once with HSE06 and twice with dielectric-dependent PBE0, 6 runs (132 atoms): 149 to 618 s each on 16 vCPUs (AMD EPYC, Intel Xeon).", "melt and quench of the insulator on the channel with PET-MAD, 10 runs (317 atoms): 1,336 to 2,366 s each on 16 vCPUs (AMD EPYC, Intel Xeon).", "r²SCAN relaxation of the stack in our DFT code, 10 runs (407 atoms): 344 to 482 s each on 16 vCPUs (AMD EPYC, Intel Xeon)."]}